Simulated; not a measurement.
{"formula": "CsAgMnCl6", "space_group": "P312", "property": "magnetic ground state among collinear orders", "method": {"name": "r²SCAN+U+rVV10 (U = 1.7 eV on Mn)", "program": "dft", "known_error": "On oxides and halides with a U in our tests, it told rightly whether a magnet has a net moment or is an antiferromagnet in 158 of 184, missed measured ordered moments by 0.3 μB on average, and gave an order to 10 of 11 that really have none. Its competing phases and elements may have used any of our builds. Put on one zero, their energies agreed within 0.13 meV per atom in nine of ten, but about one magnetic run in fifty ended in another state."}, "notes": ["The moments are spins alone, and a site's is that within a sphere whose radius is about 0.4 of its atom's shortest bond."], "caution": "Some of these results are doubtful; see the notes after them.", "values": {"magnetic_order": "ferrimagnetic", "kind_of_order_is_decided_in_this_method": false, "net_moment_μB_per_formula_unit": 3.0, "magnetisation_T": 0.12, "site_moments_μB": {"Ag": -0.53, "Mn": 4.29, "Cl": -0.15}, "list_of_orders": [{"order": "parallel spins on Mn with Ag opposed", "energy_meV_per_magnetic_atom": 0}, {"order": "spins opposed in none of the Mn–Mn pairs at 6.50 Å and all at 7.69 Å", "energy_meV_per_magnetic_atom": 0.6}, {"order": "spins opposed in 2/3 of the Mn–Mn pairs at 6.50 Å and all at 7.69 Å", "energy_meV_per_magnetic_atom": 17.1}, {"order": "spins opposed in 2/3 of the Mn–Mn pairs at 6.50 Å and half at 7.69 Å", "energy_meV_per_magnetic_atom": 17.5}]}, "structure": {"cell": {"a": 6.504, "c": 7.686}, "sites": [["Cs", "1a", 0, 0, 0], ["Ag", "1d", "1/3", "2/3", 0.5], ["Mn", "1f", "2/3", "1/3", 0.5], ["Cl", "6l", 0.3774, 0.0061, 0.6864]], "relaxed_in": "r²SCAN+U+rVV10 (U = 1.7 eV on Mn)", "starting_structure": "a calculated one from the Alexandria database"}, "ground_state": {"method": "r²SCAN+U+rVV10", "program": "dft", "energy_above_hull_meV_per_atom": 109}, "notes_on_the_results": {"notes": ["By their coarse meshes of k-points, the list's energies can be several meV off.", "The magnetic order is undecided, since the lowest states are too close to rank with confidence. One of them has opposed spins and no net moment, and the values are for another. Spins are opposed in all of the Ag–Mn pairs at 3.76 Å.", "This is the lowest state found from 13 collinear starts. The list's distances and energies, per Ag or Mn atom, are from rougher runs with fewer k-points, on the structure relaxed from parallel spins. With the full k-points, and relaxed only where that promised a gain, the best other state whose large spins aren't parallel lies 0.6 meV per Ag or Mn atom higher. The list leaves out further states, from +17.9 up.", "The electrons with a U may settle in several states, and this is the lowest that a search found in this cell.", "The crystal has moments on Ag, which has no U, and in our tests on such compounds so narrow a gap in r²SCAN+U+rVV10 was typically a seventh of HSE06's."]}}